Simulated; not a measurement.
{"material": "ZrO2 with Lu on 12.5% of the cation sites and compensating vacancies on 3.12% of the O sites, stress-free", "wanted": "its permittivity, stiffness and piezoelectric constants", "series": ["ZrO2 with 4 X on cation sites and 2 anion vacancies, in a cell of 32 formula units, stress-free: the element X changes", "Fluorite oxides with 4 Lu on cation sites and 2 anion vacancies, in a cell of 32 formula units, stress-free: the host changes", "ZrO2 with 2n Lu on cation sites and n anion vacancies, in a cell of 32 formula units, stress-free: the number n changes"], "method": "Plane-wave PAW DFT in our DFT code, at 0 K, in a neutral periodic cell of 32 formula units, Zr28Lu4O62, with a smooth cutoff centred at 570 eV (510 in HSE06). Structures were searched with the learned potential PET-MAD, and relaxed on the forces of r²SCAN+rVV10. The cations are in one fixed quasi-random arrangement. Vacancies and guest anions are on the lowest sites that a search of each stress-free phase found. The search for the tetragonal phase leans against forms in which Hf and Zr lose their eighth bond, so such a form can lie lower. The cell's edges are relaxed and its angles held, but for the monoclinic one. Values in r²SCAN, PBEsol, LDA and HSE06 are each relaxed again in that functional, on its own lattice. Gaps are between the last filled and the first empty level on four k-points that include Γ, after a search for lower electronic states. Optical permittivities and Born charges are by perturbation theory, on k-points that our DFT code refines. The ions' harmonic response, the stiffness and the Berry phases are by finite differences on the k-point (¼, ¼, ¼), and in HSE06 on those four points.", "definitions": "Permittivities are relative and at fixed strain, stiffnesses are at fixed field, and piezoelectric constants are the proper ones. All are those of one domain, with no part from moving walls, hopping defects or a change of phase. Axes 1, 2 and 3 are x, y and z, which lie along or near each cell's a, b and c. In the polar phase a is the long axis, and c points along the polarisation as counted from the fluorite structure. The tetragonal phase has a cell like the fluorite's, and its fourfold axis is that of its largest shift, which is usually a. d33f is along c, with the plane across it clamped. A mean is a third of the trace. The effective polar frequency is that at which one vibration with all the Born charges' strength would give the ions' part of the permittivity. The shifts are means along axis 3, for a field or a strain along it, and linearity is tested only there. Coordinations are Hoppe's effective ones.", "known_errors": ["Mean errors of r²SCAN+rVV10 against measurements at room temperature, with marks that were set beforehand: monoclinic and polar fluorites' static permittivity, 17% on 4 values (mark 25%); bulk yttria-stabilised zirconia's static permittivity, 21% on 4 values (mark 20%) and 44% on 1 change with doping, which misses; doped tetragonal and cubic films' static permittivity, 41% on 6 values (mark 25%), which misses; yttria-stabilised zirconia's optical permittivity, 9% on 1 value (mark 10%).", "For HfO2 and its alloys alone, the sizes were off by these amounts: static permittivity −31 to +145% (8 values).", "For ZrO2 and its alloys alone, the sizes were off by these amounts: static permittivity −11 to +27% (6 values); optical permittivity +9% (1 value).", "Laboratories differ by up to about half on these permittivities. Stiffnesses, piezoelectric constants, strained films and uncompensated vacancies weren't checked against measurements.", "Against denser k-meshes, in one or two doped cells, the semilocal permittivities, stiffnesses and e33 moved by 0.2% at most, and the shears' e by under 2%, but the one k-point splits tetragonal HfO2's two equal principal values by up to 6%.", "In 16 polar cells VASP, along our DFT code's patterns of shifts, differed on average by 2.9% in the ions' part of ε33, 3.7% in e33 and 0.6% in C33.", "In 3 doped hafnias, the standard deviation between two or three quasi-random arrangements was 0 to 2% in the monoclinic phase's mean static permittivity, 1 to 5% in the polar one's, 18 to 39% in the tetragonal one's and 7 to 43% in e33.", "In 5 doped zirconias, the standard deviation between two or three quasi-random arrangements was 0 to 1% in the monoclinic phase's mean static permittivity, 1 to 10% in the polar one's, 2 to 7% in the tetragonal one's and 3 to 32% in e33."], "doubts": ["Some of these results are doubtful; see the notes after them."], "phases": {"polar orthorhombic (Pca2₁)": {"mean_static_permittivity": {"r²SCAN+rVV10": 29.7, "r²SCAN": 29.0, "PBEsol": 29.8, "LDA": 36.0, "HSE06": 28.1}, "static_permittivity_11_22_33": {"r²SCAN+rVV10": [22.3, 26.5, 40.3], "r²SCAN": [22.5, 27.4, 37.2], "PBEsol": [23.2, 28.3, 37.9], "LDA": [22.1, 27.7, 58.0], "HSE06": [21.9, 26.5, 35.9]}, "mean_optical_permittivity": {"r²SCAN+rVV10": 4.89, "r²SCAN": 4.87, "PBEsol": 5.33, "LDA": 5.33, "HSE06": 4.53}, "e33_C_per_m2": {"r²SCAN+rVV10": -0.43, "r²SCAN": -0.39, "PBEsol": -0.51, "LDA": 1.19, "HSE06": -0.24}, "e31_C_per_m2": {"r²SCAN+rVV10": 0.28, "r²SCAN": -0.22, "PBEsol": 0.26, "LDA": 3.84, "HSE06": -0.26}, "e32_C_per_m2": {"r²SCAN+rVV10": -1.41, "r²SCAN": -1.3, "PBEsol": -1.17, "LDA": -1.28, "HSE06": -1.13}, "e15_C_per_m2": {"r²SCAN+rVV10": 0.0, "r²SCAN": -0.03, "PBEsol": 0.04, "LDA": 0.19, "HSE06": -0.04}, "e24_C_per_m2": {"r²SCAN+rVV10": 1.04, "r²SCAN": 0.97, "PBEsol": 1.02, "LDA": 1.25, "HSE06": 0.92}, "d33_pm_per_V": {"r²SCAN+rVV10": -0.1, "r²SCAN": 0.2, "PBEsol": -0.7, "LDA": 8.8, "HSE06": 0.5}, "d31_pm_per_V": {"r²SCAN+rVV10": 2.9, "r²SCAN": 1.0, "PBEsol": 3.0, "LDA": 31.9, "HSE06": 0.4}, "d32_pm_per_V": {"r²SCAN+rVV10": -5.2, "r²SCAN": -3.9, "PBEsol": -4.1, "LDA": -19.2, "HSE06": -3.3}, "d15_pm_per_V": {"r²SCAN+rVV10": -1.5, "r²SCAN": -0.9, "PBEsol": 0.4, "LDA": 5.6, "HSE06": -1.3}, "d24_pm_per_V": {"r²SCAN+rVV10": 24.4, "r²SCAN": 18.1, "PBEsol": 20.2, "LDA": 32.8, "HSE06": 16.6}, "d33f_pm_per_V": {"r²SCAN+rVV10": -1.1, "r²SCAN": -0.95, "PBEsol": -1.37, "LDA": 7.18, "HSE06": -0.56}, "C11_C22_C33_GPa": {"r²SCAN+rVV10": [336, 387, 376], "r²SCAN": [330, 382, 374], "PBEsol": [328, 370, 361], "LDA": [302, 402, 370], "HSE06": [328, 393, 385]}, "C23_C13_C12_GPa": {"r²SCAN+rVV10": [133, 104, 143], "r²SCAN": [130, 101, 135], "PBEsol": [130, 106, 140], "LDA": [143, 90, 156], "HSE06": [132, 96, 131]}, "C44_C55_C66_GPa": {"r²SCAN+rVV10": [48, 58, 95], "r²SCAN": [56, 59, 94], "PBEsol": [53, 59, 92], "LDA": [49, 49, 94], "HSE06": [58, 58, 93]}, "Hill_bulk_and_shear_moduli_GPa": {"r²SCAN+rVV10": [205, 80], "r²SCAN": [201, 84], "PBEsol": [200, 81], "LDA": [195, 73], "HSE06": [201, 86]}, "gap_eV": {"r²SCAN+rVV10": 4.05, "r²SCAN": 4.08, "PBEsol": 3.58, "LDA": 3.6, "HSE06": 5.24}, "lattice_constants_A": {"r²SCAN+rVV10": [5.254, 5.098, 5.122], "r²SCAN": [5.271, 5.108, 5.135], "PBEsol": [5.243, 5.086, 5.111], "LDA": [5.192, 5.053, 5.07], "HSE06": [5.256, 5.096, 5.124]}, "what_explains_them_in_r²SCAN+rVV10": {"volume_per_cation_site_A3": 34.3, "density_g_per_cm3": 6.425, "by_element": {"Lu": {"coordination": 6.6, "bond_A": 2.237, "bader_charge_e": 2.22, "mean_born_charge_e": 3.87, "shift_against_O_pm_per_MV_per_cm": 2.09, "shift_against_O_pm_per_percent_of_strain": -0.52}, "Zr": {"coordination": 6.5, "bond_A": 2.138, "bader_charge_e": 2.68, "mean_born_charge_e": 5.32, "shift_against_O_pm_per_MV_per_cm": 1.96, "shift_against_O_pm_per_percent_of_strain": -0.47}, "O": {"coordination": 3.4, "bond_A": 2.148, "bader_charge_e": -1.35, "mean_born_charge_e": -2.65}}, "largest_shear_stress_that_the_held_shape_leaves_GPa": 0.9, "anions'_mean_polar_shift_A": 0.225, "vacancies'_and_guest_anions'_sites": [{"what": "anion vacancy", "bonded_sites": ["Zr", "Zr", "Zr"], "nearest_dopant_A": 3.5, "nearest_vacancy_A": 3.0}, {"what": "anion vacancy", "bonded_sites": ["Lu", "Zr", "Zr"], "nearest_dopant_A": 2.0, "nearest_vacancy_A": 3.0}], "effective_polar_frequency_per_cm": 264, "ions'_part_of_the_permittivity_33": {"linear": 35.4, "between fields of ±1 MV/cm": 42.3}, "with_the_ions_clamped": {"e33_C_per_m2": 0.52, "C33_GPa": 419}, "ions'_part_of_e33_C_per_m2": {"linear": -0.95, "between strains of ±0.5%": -0.95}}}, "tetragonal (P4₂/nmc)": {"mean_static_permittivity": {"r²SCAN+rVV10": 33.7, "r²SCAN": 35.7, "PBEsol": 36.4, "LDA": 32.6, "HSE06": 33.9}, "static_permittivity's_principal_values": {"r²SCAN+rVV10": [23.8, 38.2, 38.9], "r²SCAN": [23.9, 41.2, 41.9], "PBEsol": [26.1, 41.0, 42.1], "LDA": [26.2, 34.7, 36.9], "HSE06": [24.5, 38.1, 39.0]}, "mean_optical_permittivity": {"r²SCAN+rVV10": 4.97, "r²SCAN": 4.94, "PBEsol": 5.42, "LDA": 5.44, "HSE06": 4.6}, "Hill_bulk_and_shear_moduli_GPa": {"r²SCAN+rVV10": [191, 77]}, "gap_eV": {"r²SCAN+rVV10": 4.26, "r²SCAN": 4.31, "PBEsol": 3.75, "LDA": 3.65, "HSE06": 5.57}, "lattice_constants_A": {"r²SCAN+rVV10": [5.105, 5.111, 5.151], "r²SCAN": [5.119, 5.122, 5.173], "PBEsol": [5.093, 5.098, 5.134], "LDA": [5.051, 5.058, 5.076], "HSE06": [5.105, 5.11, 5.152]}, "share_of_Hf_and_Zr_with_eight_bonds_of_those_that_vacancies_allow": {"r²SCAN+rVV10": 0.9, "r²SCAN": 0.9, "PBEsol": 0.9, "LDA": 0.95, "HSE06": 0.9}, "what_explains_them_in_r²SCAN+rVV10": {"volume_per_cation_site_A3": 33.6, "density_g_per_cm3": 6.558, "by_element": {"Lu": {"coordination": 7.7, "bond_A": 2.291, "bader_charge_e": 2.24, "mean_born_charge_e": 3.95, "shift_against_O_pm_per_MV_per_cm": 0.58}, "Zr": {"coordination": 6.8, "bond_A": 2.157, "bader_charge_e": 2.69, "mean_born_charge_e": 5.39, "shift_against_O_pm_per_MV_per_cm": 0.74}, "O": {"coordination": 3.5, "bond_A": 2.172, "bader_charge_e": -1.36, "mean_born_charge_e": -2.69}}, "largest_shear_stress_that_the_held_shape_leaves_GPa": 0.4, "anions'_mean_tetragonal_shift_along_a_b_c_A": [0.03, 0.05, 0.17], "vacancies'_and_guest_anions'_sites": [{"what": "anion vacancy", "bonded_sites": ["Zr", "Zr", "Zr", "Zr"], "nearest_dopant_A": 4.2, "nearest_vacancy_A": 5.7}, {"what": "anion vacancy", "bonded_sites": ["Zr", "Zr", "Zr", "Zr"], "nearest_dopant_A": 4.0, "nearest_vacancy_A": 5.7}], "effective_polar_frequency_per_cm": 248, "ions'_part_of_the_permittivity_33": {"linear": 19.1, "between fields of ±1 MV/cm": 19.1}}}, "monoclinic (P2₁/c)": {"mean_static_permittivity": {"r²SCAN+rVV10": 18.7, "r²SCAN": 19.1, "PBEsol": 19.6, "LDA": 18.4, "HSE06": 18.5}, "static_permittivity's_principal_values": {"r²SCAN+rVV10": [15.9, 19.8, 20.4], "r²SCAN": [16.3, 20.3, 20.8], "PBEsol": [16.7, 20.7, 21.5], "LDA": [15.7, 19.4, 20.2], "HSE06": [16.0, 19.5, 20.0]}, "mean_optical_permittivity": {"r²SCAN+rVV10": 4.73, "r²SCAN": 4.69, "PBEsol": 5.12, "LDA": 5.13, "HSE06": 4.36}, "Hill_bulk_and_shear_moduli_GPa": {"r²SCAN+rVV10": [166, 87]}, "gap_eV": {"r²SCAN+rVV10": 3.83, "r²SCAN": 3.85, "PBEsol": 3.4, "LDA": 3.36, "HSE06": 4.97}, "lattice_constants_A": {"r²SCAN+rVV10": [5.299, 5.166, 5.24], "r²SCAN": [5.333, 5.188, 5.241], "PBEsol": [5.303, 5.164, 5.224], "LDA": [5.248, 5.121, 5.19], "HSE06": [5.332, 5.188, 5.219]}, "what_explains_them_in_r²SCAN+rVV10": {"angles_deg": [90.0, 90.0, 99.0], "volume_per_cation_site_A3": 35.41, "density_g_per_cm3": 6.222, "by_element": {"Lu": {"coordination": 6.5, "bond_A": 2.222, "bader_charge_e": 2.21, "mean_born_charge_e": 3.79, "shift_against_O_pm_per_MV_per_cm": 0.52}, "Zr": {"coordination": 6.5, "bond_A": 2.136, "bader_charge_e": 2.67, "mean_born_charge_e": 5.22, "shift_against_O_pm_per_MV_per_cm": 0.57}, "O": {"coordination": 3.4, "bond_A": 2.145, "bader_charge_e": -1.35, "mean_born_charge_e": -2.6}}, "largest_shear_stress_that_the_held_shape_leaves_GPa": 0.8, "vacancies'_and_guest_anions'_sites": [{"what": "anion vacancy", "bonded_sites": ["Zr", "Zr", "Zr"], "nearest_dopant_A": 4.3, "nearest_vacancy_A": 4.0}, {"what": "anion vacancy", "bonded_sites": ["Lu", "Zr", "Zr"], "nearest_dopant_A": 2.0, "nearest_vacancy_A": 4.0}], "effective_polar_frequency_per_cm": 344, "ions'_part_of_the_permittivity_33": {"linear": 14.9, "between fields of ±1 MV/cm": 14.9}}}}, "changes": {"from": "ZrO2, stress-free", "the polar phase's mean static permittivity": {"r²SCAN+rVV10": 4.7, "r²SCAN": 3.2, "PBEsol": 3.4, "LDA": 11.5, "HSE06": 3.3, "methods_agree_on_the_sign": "yes"}, "the polar phase's e33, in C/m²": {"r²SCAN+rVV10": 1.23, "r²SCAN": 1.09, "PBEsol": 1.05, "LDA": 2.97, "HSE06": 1.17, "methods_agree_on_the_sign": "yes"}, "the polar phase's d33 with its plane clamped, in pm/V": {"r²SCAN+rVV10": 3.33, "r²SCAN": 2.95, "PBEsol": 2.92, "LDA": 11.94, "HSE06": 3.0, "methods_agree_on_the_sign": "yes"}, "the tetragonal phase's mean static permittivity": {"r²SCAN+rVV10": -15.0, "r²SCAN": -21.1, "PBEsol": -15.1, "LDA": -7.6, "HSE06": -18.4, "methods_agree_on_the_sign": "yes"}, "the monoclinic phase's mean static permittivity": {"r²SCAN+rVV10": -1.1, "r²SCAN": -1.0, "PBEsol": -1.0, "LDA": -1.1, "HSE06": -0.7, "methods_agree_on_the_sign": "yes"}}, "r²SCAN+rVV10_structure_of_the_polar_phase": {"cell_A": [[10.508, 0.0, 0.0], [0.0, 10.196, 0.0], [0.0, 0.0, 10.243]], "fractional_positions": {"Lu": "0.9884 0.9943 0.9951; 0.7610 0.4868 0.7454; 0.4896 0.4898 0.4993; 0.5147 0.2677 0.2477", "Zr": "0.9802 0.9933 0.5034; 0.0135 0.7574 0.7506; 0.0133 0.7547 0.2486; 0.9831 0.4920 0.9981; 0.9863 0.4942 0.5022; 0.0149 0.2602 0.7530; 0.0189 0.2603 0.2544; 0.7655 0.9930 0.7550; 0.7691 0.9796 0.2411; 0.7356 0.7541 0.9939; 0.7338 0.7553 0.4988; 0.7676 0.4927 0.2496; 0.7370 0.2567 0.0006; 0.7465 0.2600 0.4922; 0.4891 0.9927 0.0046; 0.4922 0.9831 0.4988; 0.5156 0.7573 0.7519; 0.5144 0.7554 0.2434; 0.4841 0.4945 0.0022; 0.5033 0.2649 0.7649; 0.2651 0.9902 0.7521; 0.2437 0.9922 0.2369; 0.2354 0.7546 0.9952; 0.2343 0.7605 0.5001; 0.2648 0.4948 0.7500; 0.2657 0.4942 0.2534; 0.2353 0.2606 0.0085; 0.2380 0.2631 0.5078", "O": "0.8653 0.8550 0.8730; 0.8817 0.8569 0.6238; 0.8642 0.8588 0.3744; 0.8793 0.8552 0.1291; 0.9341 0.5921 0.8217; 0.8171 0.5883 0.5590; 0.9367 0.5897 0.3192; 0.8167 0.5898 0.0695; 0.8680 0.3509 0.8773; 0.8896 0.3538 0.6206; 0.8721 0.3598 0.3741; 0.8885 0.3556 0.1268; 0.9264 0.0958 0.8163; 0.8101 0.0925 0.5775; 0.9061 0.1078 0.3371; 0.8246 0.0992 0.0843; 0.6143 0.8957 0.8736; 0.6295 0.9063 0.6220; 0.6140 0.8859 0.3675; 0.6356 0.8888 0.1200; 0.6776 0.6624 0.8251; 0.5740 0.6644 0.5799; 0.6838 0.6588 0.3192; 0.5670 0.6589 0.0728; 0.6083 0.3906 0.8774; 0.6296 0.3500 0.6227; 0.6339 0.3933 0.3697; 0.6367 0.3934 0.1206; 0.6717 0.1545 0.8258; 0.5942 0.1383 0.4090; 0.5852 0.1441 0.0911; 0.3659 0.8602 0.8747; 0.3814 0.8566 0.6243; 0.3637 0.8928 0.3722; 0.3826 0.8611 0.1238; 0.4295 0.5943 0.8265; 0.3139 0.5981 0.5759; 0.4289 0.5988 0.3206; 0.3167 0.5957 0.0748; 0.3629 0.3599 0.8795; 0.3804 0.3587 0.6338; 0.3631 0.3556 0.3766; 0.3806 0.3673 0.1237; 0.4252 0.0973 0.8385; 0.3550 0.1085 0.5792; 0.3393 0.1087 0.1038; 0.1207 0.8901 0.8661; 0.1361 0.8991 0.6188; 0.1043 0.8972 0.3694; 0.1347 0.8837 0.1198; 0.1804 0.6574 0.8219; 0.0669 0.6644 0.5698; 0.1851 0.6656 0.3220; 0.0661 0.6572 0.0706; 0.1173 0.3910 0.8787; 0.1332 0.3965 0.6273; 0.1185 0.3937 0.3775; 0.1338 0.3936 0.1281; 0.1788 0.1529 0.8366; 0.0761 0.1547 0.5795; 0.1881 0.1532 0.3396; 0.0899 0.1471 0.1011"}}, "notes_on_the_results": {"doubts": ["In LDA and HSE06 the polar cell lies 25 to 26% of the way from the pure phase to the tetragonal phase, so its piezoelectric constants can be far from an undistorted one's.", "The polar phase's softest strain has a modulus of 38 GPa in r²SCAN+rVV10, 49 GPa in r²SCAN, 47 GPa in PBEsol, 29 GPa in LDA and 50 GPa in HSE06, so the constants d that involve it are uncertain.", "The methods disagree widely on the polar phase's e33, in C/m²: from -0.51 to 1.19.", "The polar phase's atoms moved further after its cell was relaxed, which leaves a stress of 0.3 GPa in LDA."]}, "run_times": ["one phase's search with PET-MAD, and its r²SCAN+rVV10 relaxations in our DFT code, 6 runs (94 atoms): 754 to 3,486 s each on 8 vCPUs (AMD EPYC).", "r²SCAN+rVV10 relaxations and responses to fields and strains, for 3 phases, in our DFT code (94 atoms): 3,078 s on 16 vCPUs (AMD EPYC).", "the phases relaxed again in r²SCAN, in our DFT code, with steps from PET-MAD (94 atoms): 212 s on 8 vCPUs (AMD EPYC).", "r²SCAN relaxations and responses to fields and strains, for 3 phases, in our DFT code (94 atoms): 1,562 s on 16 vCPUs (AMD EPYC).", "the phases relaxed again in PBEsol, in our DFT code, with steps from PET-MAD (94 atoms): 160 s on 8 vCPUs (AMD EPYC).", "PBEsol relaxations and responses to fields and strains, for 3 phases, in our DFT code (94 atoms): 1,790 s on 16 vCPUs (AMD EPYC).", "the phases relaxed again in LDA, in our DFT code, with steps from PET-MAD (94 atoms): 171 s on 8 vCPUs (AMD EPYC).", "LDA relaxations and responses to fields and strains, for 3 phases, in our DFT code (94 atoms): 1,238 s on 16 vCPUs (AMD EPYC).", "HSE06 relaxations and responses to fields and strains, for 3 phases, in our DFT code (94 atoms): 387 s on one H200."]}